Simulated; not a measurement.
{"formula": "HfZrSi2O8", "space_group": "I-4m2", "property": "spin–orbit splittings at the band edges", "method": {"name": "r²SCAN with spin–orbit coupling", "program": "dft", "known_error": "In our tests on 11 semiconductors with no atom heavier than tellurium, r²SCAN's split-off energies were typically 5% under the measured ones (in Carrier and Wei, arXiv:cond-mat/0403409), while its gaps are usually too narrow, and its spin splittings have had only one test against measurement (Sakano et al., arXiv:1205.3005)."}, "notes": ["The bands, and so the gap, were made self-consistent with spin–orbit coupling, with no atom moved.", "Coordinates of k are in the reciprocal axes of the conventional cell.", "The remaining notes are on the crystal's structure and ground state.", "The gap in r²SCAN is typically 20 to 30% too narrow, by our tests."], "values": {"r²SCAN_gap_without_the_coupling_eV": 5.33, "r²SCAN_gap_with_the_coupling_eV": 5.33, "valence_top_at": "near k = (0, 0, 0.08)", "conduction_bottom_at": "zone-boundary point k = (0.5, 0.5, 0)", "valence_spin_splitting_meV": 0, "valence_spin_splitting_coefficient_α_eV_Å": "under 0.05", "conduction_spin_splitting_meV": 0, "conduction_spin_splitting_coefficient_α_eV_Å": "under 0.05"}, "structure": {"cell": {"a": 6.603, "c": 5.98}, "sites": [["Hf", "2a", 0, 0, 0], ["Zr", "2c", 0, 0.5, 0.25], ["Si", "2b", 0, 0, 0.5], ["Si", "2d", 0, 0.5, 0.75], ["O", "8i", 0.1836, 0, 0.6804], ["O", "8i", 0.315, 0, 0.0712]], "relaxed_in": "r²SCAN", "starting_structure": "a calculated one from the Alexandria database"}, "ground_state": {"method": "r²SCAN", "program": "dft", "energy_above_hull_meV_per_atom": 0, "magnetic_order": "none"}, "notes_on_the_results": {"notes": ["Without the coupling, neither edge is a threefold level that lies clear of the other bands, so no split-off energy is given.", "Spins at the valence edge: the band's two branches lie within 1 meV of each other. Near Γ they have no splitting that is linear in k, or one with a coefficient under 0.05 eV Å.", "Spins at the conduction edge: the band's two branches lie within 1 meV of each other. Near the zone-boundary point k = (0.5, 0.5, 0) they have no splitting that is linear in k, or one with a coefficient under 0.05 eV Å. The fit gives about 0.035, which is too small to be resolved here."]}, "run_times": {"this_property": ["r²SCAN+SOC single point with band energies (12 atoms, 4×4×4 k-mesh, with a search for the band edges over many further k-points): 16 s on 16 vCPUs (AMD EPYC)."]}}